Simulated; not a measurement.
{"property": "capture of carriers at a defect's level", "host": "monoclinic ZrO₂", "formula": "ZrO2", "space_group": "P2_1/c", "defect": "Tc on a site of Zr", "symbol": "Tc_Zr", "level": "(+1/0)", "series": ["Capture at the levels of Tc_Zr in monoclinic ZrO₂", "Capture at the (+1/0) level of Tc_Zr in monoclinic ZrO₂, alone and with a neighbouring defect", "Capture at the (+1/0) level of defects on a site of Zr in monoclinic ZrO₂", "Capture at the (+1/0) level of Tc on a cation's site, in several hosts"], "method": "Every value is calculated by DFT, and not measured, in our plane-wave PAW DFT code. Each is under its method's name: the screened hybrid HSE06; DD-r²SCAN, which is r²SCAN with a share of 1/ε∞ = 0.206 of unscreened exact exchange; the middle-range hybrid HISS; or plain r²SCAN, whose gap is too narrow. The cell has 144 sites, on r²SCAN's lattice, with one mean-value k-point and smooth cutoffs centred on 510 eV (HSE06 and HISS) and 540 eV (DD-r²SCAN and r²SCAN). Each charge's start came from a search of many sites, shapes and spins in r²SCAN and HSE06. HSE06 relaxed those starts. To find two states that a downhill path joins, one charge's structure is then given the other charge and relaxed. Each method relaxed both states at those spins, and followed each along the line through the minima, with closed shells kept unpolarised. Lower electronic states were searched for at both minima's structures, and not at the other points. The points take a looser SCF tolerance than the default, which moved a test's energy by under 0.2 meV. Where the carrier leaves its orbital on the defect, the difference of the two curves is extended as a straight line. Levels have Kumagai and Oba's correction (Phys. Rev. B 89, 195205), and count from that method's own band edges. The ions beyond the cell are added, as a second vibration that a point charge displaces, to the relaxation energies, Huang–Rhys factors, light, barriers and cross-sections. Cross-sections follow Alkauskas, Yan and Van de Walle (Phys. Rev. B 90, 075202), on each method's anharmonic curves. All take HSE06's electron–phonon coupling with the bands within 26 meV of the edge, uncorrected for the cell's charge, and a point charge's Sommerfeld factor at HSE06's harmonic mean mass. That analysis is by our own code. There is no spin–orbit coupling, dispersion term, vibrational entropy or narrowing of the gap by vibrations.", "lab_check": {"result": "This kind missed most of the marks that were set before it was compared with measurements. Only its levels passed. The figures are HSE06's, mostly for Si, Ge and GaN, and no gate oxide or silicon nitride was checked.", "levels": "Passed in HSE06 and DD-r²SCAN, and missed in the other two. 55 of 57 were found, and missed by 0.13 eV on average (10% of the gap), and by up to 0.67. DD-r²SCAN's missed by 0.13, HISS's by 0.18 and r²SCAN's by 0.28. Differences within a host missed by 0.14 eV, which is 90% of their mean size, though those over 0.2 eV had the right sign in 93% of pairs. The only three in oxides (Ga₂O₃ and ZnO) were all about 0.4 eV too shallow (34 to 71% of their depth). HSE06's gaps of GaN and AlN are 8% too narrow, and the other hybrids' 5 to 16% too wide. Oxides' gaps may be further off.", "relaxation_energies": "Missed. 20 were too large by 0.17 eV on average (53% of the measured mean), as an offset and not a factor, and the other hybrids' were larger still. In GaN about 0.07 eV of that comes from how the measured ones are defined. Changes within a host were good to 28%, and those over 0.1 eV had the right sign in 96% of pairs. Ten phonon energies were 37% too low, largely as they leave out the ions beyond the cell.", "light": "Missed. All 16 energies were too low, by 0.45 eV on average (17%; DD-r²SCAN's missed by 12% and HISS's by 11%) and by up to 1.3 in ZnO, though changes over 0.2 eV within a host all had the right sign. Ten widths in GaN were within 11% on average, but their order was unreliable.", "cross_sections": "Missed badly. 30 of 44 got a value. The 16 that release under three times their relaxation energy were off by a median factor of 10, and by up to 10⁵. The other 14 were off by a median factor of about 6,000, and by up to 10¹⁰ or more, nearly all too low, as were all 7 at attractive centres.", "barriers": "Missed. The cross-sections' own had a value for only 11, which missed by 0.02 eV on average, or as much as their size. Of the 16 classical barriers on the curves, 8 were under 0.1 eV, and the rest were 0.12 to 2.3 eV. So a high barrier or a small cross-section here doesn't show that the real capture is slow."}, "known_error": "A random sample, of 69 levels of 25 defects, was repeated in HSE06 in a cell about twice as large, at one k-point. In gaps over 2 eV the levels moved by 0.3% of the gap on average, the relaxation energies by 1.5% of their mean and the barriers by 5% of theirs. In narrower gaps those were 1.3%, 7% and 27%, the last mostly in a few cases. Cross-sections typically moved under twofold, but at worst by over 10⁵ (in Ge). By the later, fuller set of those repeats, about one in nine distances between the minima, and one in seven Huang–Rhys factors, moved by 10% or more. Searching 26 crossings in all coordinates changed their barriers by about 20% of their mean, and lowered 5 by over 0.1 eV. In a small cell, VASP's HSE06 repeated 172 sums of the two relaxation energies to 0.3% of their mean in the wider gaps, and to 0.5% in the narrower. In one more it ended in another electronic state, and was 55% higher. A barrier that rests on an extended curve is rough. Searching 47 defects again, with three times the random moves, found a state that was over 0.1 eV lower at 5 of their 154 stable charges (3%), all in oxides.", "definitions": "Q is the mass-weighted distance along the straight line from the higher charge's minimum (x = 0) to the lower's (x = 1). A charge's relaxation energy is its energy at the other's structure above its own minimum. Its phonon energy is from the cell's curvature along Q about that minimum, and its Huang–Rhys factor counts the phonons in its relaxation. A barrier on the curves is the least classical energy at which the two states meet, with the carrier at its band's edge. Tunnelling or a crossing off the line can make a real activation energy far lower, and a repulsive centre's field adds to it. Marcus's is (released − λ)²/4λ, for the mean relaxation energy λ, where the two are within twofold. A capture is inverted if it releases more than the final charge's relaxation energy. Light's energies are vertical ones, between the level and that band's edge. They're given where they lie in the gap and both charges keep the carrier on the defect, and don't show that it glows. A width is at half height, for a Gaussian. It takes one vibration along the line for all those in the cell, and so is narrower than they would give wherever soft and stiff ones both take part. A cross-section is for direct capture by many phonons alone, into one final structure, and is the coefficient over √(3kT/m), with the density-of-states mass. It leaves out capture through excited or hydrogen-like states, other vibrations, Auger capture and light, so a real one can be far larger. The carrier is taken to be in its band, though many oxides trap holes by themselves. A host's atom between the sites, with an empty site beside it, has sometimes just swung aside by about 1 Å, with its bonds whole. A small v is a vacancy.", "notes_with_values_in_HSE06_unless_they_name_another_method": ["In this host HSE06 traps a hole with no defect, about 0.18 eV from its band's edge. So a defect binds one only by as much as its level is deeper than that."], "band_gap_eV": {"HSE06": 5.29, "DD-r²SCAN": 6.01, "HISS": 6.14, "r²SCAN": 4.15}, "level_above_valence_band_eV": {"HSE06": 1.94, "DD-r²SCAN": 2.13, "HISS": 2.13, "r²SCAN": 1.48}, "distance_between_the_minima_u½Å": {"HSE06": 3.57, "DD-r²SCAN": 3.53, "HISS": 3.57, "r²SCAN": 3.33}, "longest_move_of_an_atom_Å": {"HSE06": 0.41, "DD-r²SCAN": 0.4, "HISS": 0.42, "r²SCAN": 0.37}, "part_of_each_relaxation_energy_from_ions_beyond_the_cell_eV": 0.27, "states": [{"charge": 1, "net_spin_μB": 2, "structure_in_HSE06": "One Tc lies on a 7-fold site of Zr, with 7 O at 1.92 to 2.17 Å.", "relaxation_energy_eV": {"HSE06": 1.28, "DD-r²SCAN": 1.31, "HISS": 1.39, "r²SCAN": 1.16}, "phonon_energy_meV": {"HSE06": 37, "DD-r²SCAN": 37, "HISS": 39, "r²SCAN": 36}, "Huang_Rhys_factor": {"HSE06": 31.0, "DD-r²SCAN": 31.0, "HISS": 32.0, "r²SCAN": 28.0}}, {"charge": 0, "net_spin_μB": 3, "structure_in_HSE06": "One Tc lies on a 7-fold site of Zr, with 6 O at 1.94 to 2.16 Å.", "relaxation_energy_eV": {"HSE06": 1.59, "DD-r²SCAN": 1.62, "HISS": 1.74, "r²SCAN": 1.39}, "phonon_energy_meV": {"HSE06": 28, "DD-r²SCAN": 28, "HISS": 29, "r²SCAN": 27}, "Huang_Rhys_factor": {"HSE06": 51.0, "DD-r²SCAN": 51.0, "HISS": 54.0, "r²SCAN": 44.0}}], "electron_capture": {"reaction": "Tc_Zr(+1) + e⁻ → Tc_Zr(0)", "centre": "attractive", "energy_released_eV": {"HSE06": 3.35, "DD-r²SCAN": 3.88, "HISS": 4.0, "r²SCAN": 2.67}, "barrier_rests_on_an_extended_curve_in": "HSE06, DD-r²SCAN and HISS", "Marcus's_barrier_eV": {"HSE06": 0.64, "DD-r²SCAN": 0.99, "HISS": 0.95, "r²SCAN": 0.38}, "emitted_light_eV": {"HSE06": 1.77, "DD-r²SCAN": 2.26, "HISS": 2.27, "r²SCAN": 1.28}, "its_width_at_0_K_eV": {"HSE06": 0.59, "DD-r²SCAN": 0.61, "HISS": 0.63, "r²SCAN": 0.56}, "absorbed_light_that_frees_the_carrier_eV": {"HSE06": 4.64, "DD-r²SCAN": 5.19, "HISS": 5.39, "r²SCAN": 3.84}, "doubts_on_the_cross_section": "An attractive centre often captures much faster through its hydrogen-like states.", "direct_multiphonon_cross_section_at_300_K_cm²": {"HSE06": 2.5e-20, "DD-r²SCAN": 1.7e-23, "HISS": 4.8e-23, "r²SCAN": 1e-17}, "its_range_among_the_hybrids_in_decades": 3.2, "in_HSE06": {"coupling_eV_per_u½Å": 0.013, "coupling_taken_at": "Tc_Zr(0)", "Sommerfeld_factor_at_300_K": 9.7, "coefficient_at_300_K_cm³_per_s": 1.7e-13, "cross_section_cm²": {"150 K": 7.5e-21, "450 K": 1.3e-19}, "its_activation_energy_near_300_K_eV": 0.08}}, "hole_capture": {"reaction": "Tc_Zr(0) + h⁺ → Tc_Zr(+1)", "centre": "neutral", "energy_released_eV": {"HSE06": 1.94, "DD-r²SCAN": 2.13, "HISS": 2.13, "r²SCAN": 1.48}, "barrier_rests_on_an_extended_curve_in": "HSE06, DD-r²SCAN, HISS and r²SCAN", "barrier_on_the_curves_eV": {"r²SCAN": 0.03}, "Marcus's_barrier_eV": {"HSE06": 0.04, "DD-r²SCAN": 0.08, "HISS": 0.05, "r²SCAN": 0.01}, "emitted_light_eV": {"HSE06": 0.65, "DD-r²SCAN": 0.82, "HISS": 0.75, "r²SCAN": 0.32}, "its_width_at_0_K_eV": {"HSE06": 0.45, "DD-r²SCAN": 0.46, "HISS": 0.46}, "absorbed_light_that_frees_the_carrier_eV": {"HSE06": 3.52, "DD-r²SCAN": 3.75, "HISS": 3.87, "r²SCAN": 2.88}, "doubts_on_the_cross_section": "With the coupling at Tc_Zr(0) instead, HSE06 gives 1.5e-19 cm².", "direct_multiphonon_cross_section_at_300_K_cm²": {"HSE06": 7.9e-17, "DD-r²SCAN": 1.6e-17, "HISS": 3.8e-17, "r²SCAN": 9.1e-16}, "its_range_among_the_hybrids_in_decades": 0.7, "in_HSE06": {"coupling_eV_per_u½Å": 0.0065, "coupling_taken_at": "Tc_Zr(+1)", "Sommerfeld_factor_at_300_K": 1.0, "coefficient_at_300_K_cm³_per_s": 5.1e-10, "cross_section_cm²": {"150 K": 5.5e-17, "450 K": 1.2e-16}, "its_activation_energy_near_300_K_eV": 0.02}}, "agreement_between_methods": {"the_level_lies": {"in the gap's lower half": "HSE06, DD-r²SCAN, HISS and r²SCAN"}, "the_lower_barrier_on_the_curves_is": {"the hole's": "HSE06, DD-r²SCAN, HISS and r²SCAN"}, "the_electron's_capture_is": {"inverted": "HSE06, DD-r²SCAN, HISS and r²SCAN"}, "the_hole's_capture_is": {"inverted": "HSE06, DD-r²SCAN, HISS and r²SCAN"}, "range_of_λ_among_the_hybrids_as_percent_of_its_mean": 9}, "atoms_in_HSE06": {"orbital_that_takes_the_carrier": "By Löwdin's projections at x = 0.5 and one k-point, which can make like atoms differ, it has 58% on Tc1 (mostly d), 12% on O6 (mostly p), 7% on O1 (mostly p) and 6% on O4 (mostly p), and 1% on the half of the atoms that is furthest from the defect.", "bonds_and_near_distances_that_change_most_Å_from_+1_to_0": ["O6–Tc1 2.129 → 2.767", "O6–Zr2 2.306 → 2.156", "O6–Zr1 2.199 → 2.075", "O6–Zr3 2.206 → 2.083", "Zr4–O1 2.163 → 2.068", "O7–Tc1 2.168 → 2.089"], "columns": "atom | place at x = 0, in Å from the defect's middle | move to x = 1, in Å | moments at x = 0 and 1, in μB | Bader charges likewise", "nearest_atoms": ["Tc1 | 0.00 0.00 0.00 | -0.10 0.11 -0.18 | 1.58 2.41 | 2.43 2.20", "O1 | -1.58 1.08 -0.22 | -0.15 0.07 -0.06 | 0.08 0.11 | -1.18 -1.24", "O2 | -1.17 -1.39 0.75 | 0.06 0.02 -0.01 | 0.10 0.08 | -1.21 -1.27", "O3 | -0.74 -0.67 -1.73 | -0.05 0.02 -0.12 | 0.03 0.07 | -1.22 -1.24", "O4 | 1.50 -1.07 -0.91 | 0.01 0.00 0.01 | 0.04 0.06 | -1.27 -1.34", "O5 | 0.62 1.44 1.39 | 0.04 -0.06 0.00 | 0.05 0.05 | -1.28 -1.34", "O6 | 1.07 -0.97 1.57 | 0.20 -0.22 0.28 | 0.00 0.03 | -1.27 -1.35", "O7 | 1.04 1.51 -1.16 | -0.02 0.04 -0.04 | 0.02 0.04 | -1.32 -1.33", "Zr1 | -0.44 -2.14 2.65 | 0.05 0.03 0.01 | 0.01 0.01 | 2.73 2.73", "Zr2 | 2.25 -2.61 0.45 | -0.03 0.04 0.04 | 0.01 0.01 | 2.73 2.74", "Zr3 | 1.80 0.47 3.08 | 0.00 -0.06 -0.01 | 0.01 0.01 | 2.73 2.73", "Zr4 | -2.90 2.64 0.49 | -0.03 0.01 -0.01 | 0.01 0.02 | 2.74 2.73"]}, "curves_in_HSE06": {"columns": "x | Q in u½Å | the cell's energy in eV above its own minimum, of Tc_Zr(+1) | of Tc_Zr(0). Brackets mark a point that the curve leaves out, as one charge's electrons are changing their state there or before it, and a dash one that wasn't obtained.", "points": ["-0.79 | -2.82 | 2.679 | –", "-0.64 | -2.27 | 1.464 | –", "-0.46 | -1.65 | 0.645 | (3.216)", "-0.31 | -1.10 | 0.246 | 2.468", "0.00 | 0.00 | 0.000 | 1.315", "0.25 | 0.89 | 0.102 | 0.698", "0.50 | 1.78 | 0.341 | 0.299", "0.75 | 2.68 | 0.656 | 0.073", "1.00 | 3.57 | 1.014 | 0.000", "1.34 | 4.79 | (1.477) | 0.136", "1.72 | 6.14 | – | 0.597", "2.11 | 7.53 | – | 1.395", "2.52 | 9.00 | – | 2.596"]}, "host_crystal": {"primitive_cell_Å": ["5.1534 0.0000 -0.0098", "0.0000 5.2249 0.0000", "-0.8617 0.0000 5.2606"], "supercell_matrix": [[-1, -2, -1], [1, -2, 1], [-2, 1, 1]], "nearest_image_Å": 12.5, "means_over_directions_in_r²SCAN": {"optical_permittivity": 4.86, "static_permittivity": 20.1, "mean_longitudinal_optical_phonon_meV": 87}, "masses_of_one_band_and_valley_in_HSE06": {"electron": {"density_of_states": 3.1, "harmonic_mean": 1.4}, "hole": {"density_of_states": 3.3, "harmonic_mean": 2.6}}}, "run_times": ["HSE06 relaxation and search for lower electronic states in our DFT code, 3 runs (144 atoms): 29 to 36 s each on one H100.", "HSE06 in our DFT code: both charges' relaxations, the points of both curves, and the searches for lower electronic states (144 atoms): 215 s on one H100.", "HSE06 relaxation of the perfect supercell, and band edges in the primitive cell, in our DFT code (144 atoms): 16 s on one H200.", "HSE06 electron–phonon couplings with the band edges in our DFT code (144 atoms): 158 s on one H100.", "DD-r²SCAN in our DFT code: both charges' relaxations, the points of both curves, and the searches for lower electronic states (144 atoms): 265 s on one H100.", "DD-r²SCAN relaxation of the perfect supercell, and band edges in the primitive cell, in our DFT code (144 atoms): 24 s on one H200.", "HISS in our DFT code: both charges' relaxations, the points of both curves, and the searches for lower electronic states (144 atoms): 276 s on one H100.", "HISS relaxation of the perfect supercell, and band edges in the primitive cell, in our DFT code (144 atoms): 33 s on one H200.", "r²SCAN in our DFT code: both charges' relaxations, the points of both curves, and the searches for lower electronic states (144 atoms): 2,049 s on 32 vCPUs (Intel Xeon).", "r²SCAN relaxation of the perfect supercell, and band edges in the primitive cell, in our DFT code (144 atoms): 12 s on 32 vCPUs (AMD EPYC)."]}